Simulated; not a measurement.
{"formula": "Ag2HgSnTe3S", "space_group": "Cm", "property": "refractive index and optical absorption", "method": {"name": "r²SCAN with spin–orbit coupling, by independent particles, with the shift that would give HSE06's gap without the coupling, and without excitons, local fields or phonons", "program": "dft", "known_error": "In our tests it missed 15 measured gaps of compounds of Tl, Pb or Bi by 0.4 eV on average, mostly too low, and eight refractive indices were 4% too high."}, "notes": ["Each transition is smeared by 0.1 eV, which limits how well an onset is placed.", "The onsets share the error of HSE06's gap. In our tests on 80 compounds of Cu or Ag, HSE06 missed the measured gap by 0.35 eV on average, and was usually too narrow.", "The remaining notes are on the crystal's structure and ground state.", "The ground state's two gaps alone don't show whether spin–orbit coupling has inverted the bands.", "r²SCAN+rVV10 puts Cu's and Ag's filled d levels too high, so such a compound's gap is typically 0.6 to 1.1 eV too narrow, and can close."], "caution": "Some of these results are doubtful; see the notes after them.", "values": {"refractive_index_at_long_wavelengths": 3.45, "electronic_permittivity": 11.9, "refractive_index_at_589_nm": 3.13, "refractive_index_at_589_nm_by_polarisation": {"at 18° from a": 2.92, "at 17° from c": 3.27, "along b": 3.22}, "birefringence_at_long_wavelengths": 0.289, "birefringence_at_589_nm": 0.345, "abbe_number": null, "onset_of_direct_absorption_at_1_per_μm_eV": 0.47, "onset_above_band_gap_eV": 0.02, "onset_of_direct_absorption_at_10_per_μm_eV": 1.41, "direct_absorption_at_589_nm_per_μm": 24, "efficiency_of_an_ideal_solar_cell_0.5_μm_thick_by_direct_absorption_percent": 11.9}, "structure": {"cell": {"a": 8.739, "b": 8.94, "c": 7.628, "beta": 124.69}, "sites": [["Ag", "4b", 0, 0.219, 0], ["Hg", "2a", 0.5279, 0, 0.4713], ["Sn", "2a", 0.0243, 0, 0.4622], ["Te", "2a", 0.6351, 0, 0.1879], ["Te", "4b", 0.1214, 0.2446, 0.7298], ["S", "2a", 0.1451, 0, 0.2423]], "relaxed_in": "r²SCAN+rVV10", "starting_structure": "a calculated one from the Open Quantum Materials Database"}, "ground_state": {"method": "r²SCAN+rVV10", "program": "dft", "energy_above_hull_meV_per_atom": 46, "magnetic_order": "none"}, "notes_on_the_results": {"notes": ["Every transition is moved up by 0.29 eV, which without the coupling would make the least direct gap 0.56 eV, as in HSE06. The coupling narrows r²SCAN's least direct gap by 0.11 eV, to 0.16 eV, which the shift makes 0.45 eV. It narrows r²SCAN's band gap by 0.10 eV, and the same change turns the 0.55 eV in HSE06 into 0.45 eV.", "Some polarisation reaches 1 per μm at 0.45 eV, and at 0.66 eV all of them do, a spread of 0.21 eV. The first polarisation lies at 47° from a and the last along c, 80° apart. In between, the strongest absorption falls back to 1.9 per μm, at 0.59 eV.", "Up to 7 eV, the mean ε₂, smoothed, has peaks of 6.9 at 2.1 eV and 9.9 at 3.9 eV.", "Light of 589 nm lies above the direct gap, so the index there is the real part of a complex one, which we haven't tested and which can change fast with the wavelength. The mean index doesn't rise from 656 nm to 486, where it is 3.21 and 2.90, so it has no Abbe number.", "Sunlight (AM1.5G) offers 66.8 mA/cm² above the band gap of 0.45 eV, of which a film 500 nm thick on a mirror, with no reflection at its front, absorbs 64.8. With only the radiative loss of a perfect absorber with that gap, a film's efficiency would be 11.9%. That is as uncertain as the absorption near the edge.", "Without the coupling, by the same functional and shift, absorption would reach 1 per μm at 0.56 eV, which is 0.01 eV above its band gap of 0.55 eV; the spread between polarisations would be 0.20 eV; at 589 nm the absorption would be 24 per μm and the index 3.15; a film's efficiency would be 16.4%.", "The shift exceeds the unshifted direct gap with the coupling, so the strength of the absorption near the edge is uncertain. The coupling could be strong enough here to have inverted the bands, which this crystal's symmetry wouldn't show. If it has, this isn't an ordinary insulator's spectrum."]}, "run_times": {"this_property": ["r²SCAN single point, 2 runs (8 atoms): 10 s (36 k-points) and 34 s (144 k-points) on 4 vCPUs (Intel Xeon).", "r²SCAN single point with band energies (8 atoms, 100 k-points, bands at 147 k-points): 38 s on 16 vCPUs (Intel Xeon).", "r²SCAN single point with band energies, 3 runs (8 atoms, 100 k-points): from 17 s (bands at 15 k-points) to 20 s (bands at 20 k-points) on 4 vCPUs, summing to 56 s.", "HSE06 single point with band energies, 2 runs (8 atoms, 75 k-points): 50 s (bands at 4 k-points) and 64 s (bands at 5 k-points) on 16 vCPUs.", "HSE06 single point (8 atoms, 75 k-points): 96 s on 16 vCPUs (Intel Xeon).", "r²SCAN+SOC single point with band energies (8 atoms, 60 k-points, with a search for the band edges over many further k-points): 88 s on 4 vCPUs (AMD EPYC).", "r²SCAN+SOC ground state and band symmetries (8 atoms, 4×4×4 k-mesh): 38 s on 16 vCPUs (AMD EPYC).", "r²SCAN+SOC single point with independent-particle optics (8 atoms, 180 k-points, 1,440-point k-mesh for the optics, 88 empty bands): 33 min on 16 vCPUs (AMD EPYC).", "r²SCAN single point with independent-particle optics (8 atoms, 180 k-points, 1,440-point k-mesh for the optics, 44 empty bands): 3.0 min on 16 vCPUs (AMD EPYC).", "r²SCAN single point with independent-particle optics (8 atoms, 128 k-points, 44 empty bands): 14 min on 4 vCPUs (AMD EPYC).", "Together these used 12 vCPU-hours."]}}